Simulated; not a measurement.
{"material": "amorphous SiO₂/largely crystalline HfO₂ with an oxide layer of 75% Ce and 25% Ac", "family": "dipole layers between amorphous silica and largely crystalline hafnia", "design": {"dopant": "Ac", "codopant": "Ce", "share": 75}, "added_cations_1e14_per_cm2": {"Ac": 1.81, "Ce": 5.44}, "method": "Learned potentials made this structure. NEP89 quenched the two films, and PET-MAD relaxed them, and then, with every mass set to 25 u, melted the middle of the stack at 5000 K, held it at 3200 K for 4.5 ps, cooled it to 1400 K in 9 ps and then to 100 K, and relaxed it. r²SCAN at 500 eV (PAW, Γ point, dipole correction) then relaxed it for up to 12 steps, towards 0.12 eV/Å. Atoms tagged 0 stayed where the potentials put them, and those tagged 2 moved as one body. The undoped stacks' and crystalline oxides' values were calculated beforehand in the DFT code, with the same PAW files. A threshold shift is the vacuum step of a blank, which is the same stack with a layer of HfO₂, less this stack's.", "check_against_measurements": "This method missed its check: for six elements, differences between mean shifts were 0.32 V off, where 0.25 was allowed and predicting no change gives 0.44. That supports a large change's direction, and not its size. The other quantities are unchecked. No measured shift was compared for Ac. No measured shift was compared for Ce.", "limits": "There is no silicon channel, gate metal or fixed charge, and the layer was put at the interface by hand. The potentials have no explicit long-range electrostatics. PET-MAD's energies favour large dipoles more than r²SCAN's do, so it probably exaggerates differences between layers. The slab's free faces can set its gap. The melt's height is fixed by an assumed volume for each oxide, which the added thickness mostly repeats.", "note": "This is one small glass. Its step scatters from glass to glass by 0.6 to 1.2 V, depending on the layer, so only the mean of many is a prediction. A state's shares are as the DFT code divides it among the atoms, and another division would give other shares.", "zero_of_the_shifts": "The blank only adds HfO₂ to HfO₂, which should shift nothing, yet its vacuum step lies 0.26 ± 0.05 V from that of the stack with no layer, for an unknown cause. So the zero of these shifts is unsure by about that much, and those from the blank were mostly more negative than the measured ones.", "threshold_shift_of_all_cells_V": {"mean": -0.595, "standard_error": 0.069, "cells": 121, "mean_from_the_stack_with_no_layer": -0.328}, "r2SCAN": {"vacuum_step_hafnia_less_silica_eV": -0.541, "slab_gap_eV": 1.862, "highest_filled_state_shares": {"O": 0.95, "Si": 0.0, "Hf": 0.05, "Ce": 0.0, "Ac": 0.0}, "lowest_empty_state_shares": {"O": 0.03, "Si": 0.0, "Hf": 0.0, "Ce": 0.96, "Ac": 0.0}, "threshold_shift_V": -0.979, "largest_force_left_eV_per_angstrom": 0.076, "dopants": {"Ac": {"effective_coordination_number": 5.64, "oxygen_bond_angstrom": 2.559, "share_of_its_oxygens_on_Si": 0.33, "share_of_its_oxygens_on_Hf": 0.25}, "Ce": {"effective_coordination_number": 4.91, "oxygen_bond_angstrom": 2.224, "share_of_its_oxygens_on_Si": 0.23, "share_of_its_oxygens_on_Hf": 0.45}}, "Si_O_Si_bridges": 45, "oxygens_on_one_Si": 6, "O_O_bonds": 0}, "structure_from_the_learned_potentials": {"cell_angstrom": [10.5, 10.5, 29.0], "elements": "O Si O Si O O O Si O O Si Si O O Si Si O Si O Si O O O O O O Si O O Si Si O Si O O O O O O O O O Si O Si Si Si Si O O O O O O O O Si Si O O O O Si Si O O Si O O O O Si O O Hf O Hf O O O O O O O Hf Hf O Hf O O O O O O O O O O O Hf O Hf O O O Hf Hf O Hf O Hf O O O O Hf O O O O O Hf Hf Hf O Hf O Hf O O O O O Hf Hf O Hf Hf Hf O Hf O Hf O O O O Ce O O O Ac Ac O Ce Ce O O O O Ce O O Ce O O Ce", "tags": "10011010111001110001011000111001110010000001100101111000100010110011111012112111111111122212211122222221211122212221212122211111222121122221112211111111111111111111111", "positions_angstrom": [[6.276, 1.284, 12.262], [8.084, 5.656, 6.454], [2.458, 1.23, 7.65], [0.91, 1.769, 11.678], [4.108, 6.135, 9.777], [4.621, 7.228, 5.359], [2.699, 3.09, 9.682], [8.967, 0.831, 7.038], [1.398, 8.762, 16.515], [5.912, 8.158, 10.364], [3.178, 3.373, 11.233], [7.81, 8.662, 6.655], [7.625, 8.585, 8.288], [8.487, 6.543, 10.585], [3.115, 6.342, 11.049], [6.64, 9.236, 9.416], [8.011, 5.58, 8.082], [2.859, 3.557, 5.621], [8.404, 7.239, 6.127], [8.066, 6.052, 12.089], [5.014, 1.647, 7.096], [8.811, 6.734, 13.309], [0.115, 3.185, 11.729], [6.356, 9.006, 6.023], [0.539, 3.223, 7.818], [4.599, 8.04, 7.822], [7.034, 1.283, 10.852], [9.337, 4.247, 9.76], [6.449, 6.28, 12.181], [5.016, 5.669, 5.773], [3.93, 6.607, 8.248], [7.422, 10.274, 10.403], [1.231, 7.391, 9.068], [3.986, 7.272, 12.062], [9.648, 1.973, 6.089], [4.716, 5.544, 7.351], [0.961, 1.023, 10.218], [10.43, 6.488, 8.806], [6.643, 5.344, 5.689], [5.637, 10.237, 8.612], [2.336, 6.854, 8.006], [2.965, 3.714, 7.232], [6.07, 1.26, 8.244], [8.435, 2.076, 10.974], [5.587, 7.624, 11.866], [10.417, 3.417, 6.3], [4.815, 8.59, 6.293], [0.074, 9.685, 12.574], [9.85, 0.458, 8.332], [10.11, 9.522, 10.978], [9.419, 9.383, 13.693], [2.397, 2.231, 12.102], [1.786, 7.119, 10.574], [3.967, 4.629, 5.026], [7.546, 1.38, 7.596], [0.984, 8.976, 8.898], [5.395, 2.414, 13.069], [3.644, 0.997, 6.508], [3.87, 9.921, 6.078], [9.304, 4.615, 6.069], [4.683, 3.244, 11.822], [1.226, 3.705, 5.317], [9.065, 5.768, 9.286], [9.152, 3.486, 11.153], [8.76, 9.914, 6.25], [3.258, 1.998, 5.261], [0.163, 10.228, 9.577], [5.875, 8.722, 12.993], [6.134, 2.01, 9.681], [0.239, 0.829, 12.775], [1.494, 9.12, 13.053], [2.073, 2.758, 8.184], [10.24, 10.221, 18.109], [3.121, 9.021, 22.152], [8.342, 3.675, 18.521], [8.329, 7.629, 20.26], [1.369, 7.907, 22.438], [4.829, 5.112, 20.116], [1.363, 10.38, 20.056], [4.918, 10.352, 20.127], [2.064, 0.789, 15.41], [10.122, 7.688, 18.421], [3.202, 10.08, 18.296], [6.258, 10.173, 15.233], [3.093, 0.995, 19.817], [3.092, 6.219, 19.851], [4.815, 2.365, 20.267], [10.12, 10.494, 23.541], [8.368, 4.091, 23.967], [4.867, 4.091, 23.974], [1.419, 7.632, 20.28], [8.371, 1.285, 23.916], [1.371, 9.345, 23.964], [4.858, 7.66, 20.283], [8.386, 2.375, 20.303], [10.008, 4.971, 18.077], [10.118, 9.021, 22.151], [8.368, 9.343, 23.966], [4.869, 6.534, 23.917], [3.12, 5.241, 23.543], [10.116, 1.244, 21.956], [3.121, 10.49, 23.543], [1.366, 6.535, 23.91], [8.948, 1.131, 15.723], [1.365, 1.287, 23.913], [10.135, 1.041, 19.811], [10.058, 6.268, 19.806], [0.96, 6.326, 15.129], [6.619, 10.492, 23.543], [3.122, 3.771, 22.152], [8.367, 2.656, 22.441], [8.418, 10.331, 19.926], [6.615, 3.772, 22.153], [3.121, 1.244, 21.961], [4.87, 9.342, 23.97], [1.259, 3.682, 18.488], [6.614, 6.495, 21.961], [7.439, 6.309, 15.491], [6.617, 9.023, 22.151], [1.364, 2.405, 20.252], [10.119, 6.493, 21.956], [8.368, 7.906, 22.44], [6.618, 5.24, 23.545], [1.406, 8.916, 18.586], [8.293, 5.119, 19.967], [8.379, 8.859, 18.465], [6.596, 7.682, 18.332], [4.897, 8.956, 18.681], [1.372, 4.093, 23.966], [3.12, 6.494, 21.959], [4.872, 1.285, 23.919], [4.335, 1.624, 14.009], [8.37, 6.532, 23.911], [4.805, 3.608, 18.66], [6.568, 6.268, 19.804], [10.12, 3.769, 22.151], [4.869, 7.904, 22.442], [1.371, 2.655, 22.439], [10.12, 5.241, 23.54], [1.307, 5.126, 19.945], [6.687, 0.948, 19.875], [10.062, 2.448, 18.357], [4.868, 2.654, 22.443], [6.618, 1.246, 21.959], [6.564, 10.202, 18.137], [7.952, 3.62, 16.452], [6.393, 4.907, 18.158], [2.998, 2.658, 15.68], [3.168, 7.562, 18.317], [3.85, 4.785, 15.197], [6.689, 2.328, 18.43], [9.645, 4.984, 15.248], [3.634, 9.648, 14.097], [8.622, 8.86, 16.38], [2.649, 6.531, 16.152], [6.924, 1.401, 16.144], [3.146, 4.892, 18.178], [1.29, 3.727, 16.385], [4.14, 7.774, 15.483], [5.052, 2.954, 16.632], [5.984, 4.845, 15.699], [2.997, 2.36, 18.258], [8.39, 4.441, 12.218], [7.572, 8.421, 14.584], [2.724, 4.89, 11.613], [6.347, 3.255, 14.08], [0.026, 10.22, 15.767]]}, "structure_after_r2SCAN": {"cell_angstrom": [10.5, 10.5, 29.0], "elements": "O Si O Si O O O Si O O Si Si O O Si Si O Si O Si O O O O O O Si O O Si Si O Si O O O O O O O O O Si O Si Si Si Si O O O O O O O O Si Si O O O O Si Si O O Si O O O O Si O O Hf O Hf O O O O O O O Hf Hf O Hf O O O O O O O O O O O Hf O Hf O O O Hf Hf O Hf O Hf O O O O Hf O O O O O Hf Hf Hf O Hf O Hf O O O O O Hf Hf O Hf Hf Hf O Hf O Hf O O O O Ce O O O Ac Ac O Ce Ce O O O O Ce O O Ce O O Ce", "tags": "10011010111001110001011000111001110010000001100101111000100010110011111012112111111111122212211122222221211122212221212122211111222121122221112211111111111111111111111", "positions_angstrom": [[6.302, 1.336, 12.248], [8.084, 5.656, 6.454], [2.458, 1.23, 7.65], [0.869, 1.748, 11.67], [4.064, 6.09, 9.767], [4.621, 7.228, 5.359], [2.662, 3.086, 9.673], [8.967, 0.831, 7.038], [1.235, 8.798, 16.262], [5.856, 8.125, 10.287], [3.119, 3.364, 11.218], [7.81, 8.662, 6.655], [7.625, 8.585, 8.288], [8.443, 6.549, 10.54], [3.06, 6.309, 11.036], [6.628, 9.227, 9.409], [8.011, 5.58, 8.082], [2.859, 3.557, 5.621], [8.404, 7.239, 6.127], [7.991, 6.046, 12.021], [5.014, 1.647, 7.096], [8.707, 6.77, 13.223], [0.096, 3.172, 11.719], [6.356, 9.006, 6.023], [0.539, 3.223, 7.818], [4.599, 8.04, 7.822], [7.045, 1.284, 10.832], [9.364, 4.253, 9.737], [6.369, 6.248, 12.094], [5.016, 5.669, 5.773], [3.93, 6.607, 8.248], [7.39, 10.253, 10.424], [1.225, 7.392, 9.06], [3.935, 7.241, 12.032], [9.648, 1.973, 6.089], [4.716, 5.544, 7.351], [0.965, 1.002, 10.213], [10.43, 6.488, 8.806], [6.643, 5.344, 5.689], [5.637, 10.237, 8.612], [2.336, 6.854, 8.006], [2.965, 3.714, 7.232], [6.07, 1.26, 8.244], [8.448, 2.061, 10.904], [5.518, 7.6, 11.788], [10.417, 3.417, 6.3], [4.815, 8.59, 6.293], [0.028, 9.649, 12.495], [9.85, 0.458, 8.332], [10.034, 9.518, 10.914], [9.374, 9.342, 13.599], [2.355, 2.221, 12.101], [1.749, 7.103, 10.565], [3.967, 4.629, 5.026], [7.546, 1.38, 7.596], [0.984, 8.976, 8.898], [5.356, 2.454, 12.985], [3.644, 0.997, 6.508], [3.87, 9.921, 6.078], [9.304, 4.615, 6.069], [4.642, 3.243, 11.731], [1.226, 3.705, 5.317], [9.069, 5.769, 9.276], [9.142, 3.485, 11.116], [8.76, 9.914, 6.25], [3.258, 1.998, 5.261], [0.153, 10.222, 9.561], [5.808, 8.741, 12.86], [6.13, 2.011, 9.673], [0.158, 0.803, 12.736], [1.471, 9.111, 12.909], [2.073, 2.758, 8.184], [10.069, 10.274, 17.87], [2.875, 9.013, 21.895], [8.113, 3.688, 18.315], [8.087, 7.636, 20.009], [1.122, 7.898, 22.181], [4.584, 5.106, 19.885], [1.145, 10.376, 19.832], [4.674, 10.343, 19.881], [1.922, 0.857, 15.203], [9.895, 7.728, 18.186], [2.979, 10.108, 18.041], [6.063, 10.17, 15.1], [2.864, 0.998, 19.564], [2.852, 6.222, 19.604], [4.581, 2.355, 20.01], [9.873, 10.485, 23.284], [8.122, 4.083, 23.71], [4.621, 4.082, 23.717], [1.172, 7.627, 20.033], [8.124, 1.277, 23.659], [1.125, 9.337, 23.708], [4.619, 7.654, 20.02], [8.139, 2.38, 20.051], [9.778, 4.986, 17.842], [9.872, 9.013, 21.894], [8.121, 9.335, 23.71], [4.622, 6.526, 23.66], [2.874, 5.233, 23.286], [9.87, 1.236, 21.699], [2.875, 10.482, 23.286], [1.12, 6.527, 23.653], [8.713, 1.189, 15.403], [1.119, 1.278, 23.656], [9.914, 1.049, 19.567], [9.828, 6.286, 19.553], [0.794, 6.337, 14.889], [6.373, 10.483, 23.286], [2.875, 3.763, 21.895], [8.121, 2.647, 22.184], [8.196, 10.349, 19.673], [6.369, 3.764, 21.896], [2.874, 1.236, 21.704], [4.623, 9.334, 23.713], [1.022, 3.685, 18.243], [6.367, 6.487, 21.704], [7.243, 6.368, 15.314], [6.37, 9.014, 21.894], [1.131, 2.405, 19.987], [9.872, 6.485, 21.7], [8.121, 7.898, 22.184], [6.371, 5.232, 23.288], [1.18, 8.929, 18.36], [8.056, 5.138, 19.733], [8.123, 8.877, 18.252], [6.371, 7.69, 18.084], [4.659, 8.958, 18.428], [1.125, 4.085, 23.71], [2.874, 6.486, 21.702], [4.626, 1.277, 23.662], [4.319, 1.647, 13.929], [8.124, 6.524, 23.654], [4.563, 3.627, 18.434], [6.328, 6.283, 19.565], [9.874, 3.761, 21.894], [4.623, 7.896, 22.185], [1.124, 2.647, 22.182], [9.874, 5.233, 23.283], [1.077, 5.128, 19.687], [6.439, 0.954, 19.619], [9.818, 2.462, 18.116], [4.622, 2.646, 22.186], [6.371, 1.238, 21.702], [6.327, 10.207, 17.916], [7.721, 3.656, 16.261], [6.151, 4.936, 17.937], [2.82, 2.744, 15.448], [2.906, 7.583, 18.09], [3.628, 4.82, 14.945], [6.454, 2.341, 18.175], [9.471, 4.935, 15.054], [3.591, 9.668, 14.055], [8.462, 8.952, 16.208], [2.442, 6.581, 15.926], [6.722, 1.507, 15.886], [2.925, 4.914, 17.906], [1.036, 3.716, 16.144], [4.118, 7.716, 15.428], [4.845, 3.033, 16.4], [5.754, 4.97, 15.558], [2.777, 2.382, 18.002], [8.346, 4.438, 12.158], [7.437, 8.463, 14.465], [2.648, 4.867, 11.616], [6.256, 3.36, 13.966], [-0.114, 10.331, 15.576]]}, "run_times": ["melt and quench of 2 cells with the learned potential PET-MAD, 64 runs (167 atoms): 2,176 to 5,663 s each on 4 vCPUs (AMD EPYC, Intel Xeon).", "r²SCAN relaxation, 126 runs (167 atoms): 623 to 8,731 s each on 16 vCPUs (AMD EPYC, Intel Xeon).", "HSE06 single point, 4 runs (167 atoms): 1,169 to 1,828 s each on 16 vCPUs (AMD EPYC, Intel Xeon).", "r²SCAN relaxation, with no result as it passed its time limit: 21,604 s on 16 vCPUs (Intel Xeon)."]}